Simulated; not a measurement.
{"formula": "Cu2CdSiTe2Se2", "space_group": "Fmm2", "property": "point defect", "of": {"defect": "Cu vacancy"}, "method": {"name": "r²SCAN+rVV10 supercell at one k-point, searched from several starting structures in PBEsol, corrected for its size, and set against HSE06's band edges", "program": "VASP 6.6.1, with our DFT code for the band edges and the permittivity, and pydefect 0.10.1 for the correction"}, "notes": ["Charges from +1 to −1 were calculated, in a supercell of 48 atoms whose images lie 11.0 Å apart. There, at one mean-value k-point, away from Γ, VASP relaxed six defect structures with PBEsol, and then, with r²SCAN+rVV10, the best at each charge that the defect held. A relaxation stops, often at its first step in the second functional, once it is predicted to gain under 4 meV more in the first or 8 meV in the second, and that gain is counted. One that runs out of steps may have up to 50 meV left. The size correction (after Kumagai and Oba) uses a static permittivity of 11.5 to 12.5 by axis.", "The remaining notes are on the crystal's structure and ground state.", "r²SCAN+rVV10 puts Cu's and Ag's filled d levels too high, so such a compound's gap is typically 0.6 to 1.1 eV too narrow, and can close."], "caution": "Some of these results are doubtful; see the notes after them.", "structure": {"cell": {"a": 8.347, "b": 8.419, "c": 11.27}, "sites": [["Cu", "8b", 0.25, 0.25, 0], ["Cd", "4a", 0, 0, 0.2271], ["Si", "4a", 0, 0, 0.7296], ["Te", "8c", 0, 0.2308, 0.8715], ["Se", "8d", 0.2215, 0, 0.6047]], "relaxed_in": "r²SCAN+rVV10", "starting_structure": "a calculated one from the Open Quantum Materials Database"}, "values": {"host_band_gap_eV": 1.18, "stable_charges": [0, -1], "transition_levels": [{"charges": "0/-1", "above_valence_band_eV": 0.04, "below_conduction_band_eV": 1.14, "kind": "shallow acceptor"}], "formation_energy_with_fermi_level_at_valence_band_top_eV": {"0": 0.51, "-1": 0.55}, "formation_energy_with_fermi_level_in_mid_gap_eV": -0.04, "growth_for_these_energies": {"favours_the_defect": "most", "chemical_potentials_from_elements_at_0_K_eV": {"Cu": -0.03}, "in_equilibrium_with": ["the phases into which the crystal would decompose, in its place", "solid CdTe from the Materials Project", "solid Cu₄Si from our own calculations", "solid Cu₇Te₄ from OQMD", "solid SiSe₂ (structure by analogy)", "solid Cd₄SiSe₆ from the Materials Project"]}}, "ground_state": {"method": "r²SCAN+rVV10", "program": "our DFT code", "energy_above_hull_meV_per_atom": 32, "magnetic_order": "none"}, "notes_on_the_results": {"notes": ["Aligned by the mean electrostatic potential, HSE06's valence-band top lies 0.47 eV below r²SCAN+rVV10's, and its conduction-band bottom 0.14 eV above r²SCAN+rVV10's, whose gap is 0.57 eV with the supercell's settings. These values leave out spin–orbit coupling, which narrows the ground state's gap by 0.09 eV. Unless it is said below, a deep level stays put while those edges move, so its depth changes by that edge's shift.", "The level (0/−1) is shallow: no deeper state of its hole was found by a search that began in PBEsol, and a hydrogen-like model with a calculated band mass of 0.48 free-electron masses binds it by roughly 0.044 eV.", "At a charge of −1, its 2 nearest Se (at first 2.42 Å away) move about 0.05 Å inwards, and its 2 nearest Te (at first 2.55 Å away) move about 0.2 Å inwards.", "These energies put the crystal 32 meV per atom above its competing phases of other formulas, so it is taken as level with them, which narrows the chemical potentials' range or fixes them.", "With the Fermi level less than 0.63 eV below the conduction-band bottom its energy is below zero, so it would form until it had pushed the Fermi level back."], "on_the_method": {"known_error": "This sort of defect wasn't checked systematically, but donors' levels deeper than 0.1 eV were 0.4 eV from measured ones on average, and anion vacancies' 0.6 eV; formation energies were 0.5 eV off for Schottky and Frenkel pairs, nearly all in halides, and a like calculation of neutral oxygen vacancies was 0.8 eV off."}}, "run_times": {"this_property": ["Our DFT code, r²SCAN single point, 2 runs (8 atoms): 12 s (4×4×4 k-mesh) and 23 s (200 k-points) on 4 vCPUs (AMD EPYC).", "Our DFT code, r²SCAN single point with band energies, 4 runs (8 atoms): from 16 s (5×5×5 k-mesh, bands at 4 k-points) to 46 s (128 k-points, bands at 110 k-points) on 4 vCPUs (AMD EPYC), summing to 99 s.", "Our DFT code, HSE06 single point with band energies (8 atoms, 75 k-points, bands at 1 k-point): 63 s on 16 vCPUs (AMD EPYC).", "Our DFT code, r²SCAN DFPT Γ-point phonons, permittivity and Born charges with their ground state (8 atoms, 200 k-points, further k-points of its own for the field's response): 97 s on 16 vCPUs (AMD EPYC).", "pydefect, finite-size charge corrections, 5 runs: 2 to 3 s each on 4 vCPUs (AMD EPYC), summing to 11 s.", "Its runs, timed or not, include those on the perfect crystal, and any on an element, but not those behind its hull of competing phases."]}}